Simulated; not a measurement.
{"formula": "Bi2W2O9", "space_group": "Pbcn", "property": "surface energy and band edges", "of": {"face": "(1 0 0)", "termination": "half a plane of O, with O at 1.56 Å and W at 1.82 Å beneath it as cut"}, "method": {"name": "r²SCAN on a slab, with HSE06 for the band edges that are marked so", "program": "dft", "known_error": "In our tests on ten faces, ionisation energies were on average 0.4 eV off in HSE06 and 0.8 in r²SCAN, and up to 1.1 and 1.7 too low (MgO), and seven faces' affinities 0.3 and 0.4 eV off on average, and up to 0.9 and 1.2; the surface energy is untested."}, "notes": ["The band edges are the crystal's own, and leave out the face's states in the gap.", "The cut leaves half of one plane on each side, and a face that ends in a whole plane can have very different values.", "The cut breaks 6.7 W–O (1.90 Å) bonds per nm², for the two new faces together.", "The slab is bare and stoichiometric. A learned potential (PET-OMat) chose its cut and starting positions, from which r²SCAN relaxed it, with its middle held. A reconstruction may have been missed."], "values": {"surface_energy_J_per_m2": 0.92, "ionisation_energy_eV": 8.28, "electron_affinity_eV": 5.46, "ionisation_energy_hse06_eV": 8.83, "electron_affinity_hse06_eV": 5.24, "gap_at_face_eV": 2.1, "filled_surface_states_above_valence_top_eV": 0.12, "empty_surface_states_below_conduction_bottom_eV": 0.6, "tensile_surface_stress_averaged_over_directions_N_per_m": 1.7, "outer_atoms_move_out_from_slab_middle_A": {"O": 0.13}}, "structure": {"cell": {"a": 23.836, "b": 5.436, "c": 5.458}, "sites": [["Bi", "8d", 0.1963, 0.2282, 0.1342], ["W", "8d", 0.0764, 0.2543, 0.6666], ["O", "4c", 0, 0.6911, 0.25], ["O", "8d", 0.0655, 0.0424, 0.4254], ["O", "8d", 0.0879, 0.4694, 0.9937], ["O", "8d", 0.1515, 0.1809, 0.7268], ["O", "8d", 0.2498, 0.012, 0.4141]], "relaxed_in": "r²SCAN", "starting_structure": "a measured one from the Crystallography Open Database", "slab": {"atoms": 104, "thickness_A": 47.7, "surface_cell": {"a": 5.44, "b": 5.46, "gamma": 90.0}}}, "ground_state": {"method": "r²SCAN", "program": "dft", "energy_above_hull_meV_per_atom": 0, "magnetic_order": "none"}, "notes_on_the_results": {"notes": ["The values leave out spin–orbit coupling, which takes the crystal's gap from 2.82 to 2.73 eV, and can move both band edges.", "The remaining notes are on the crystal's structure and ground state.", "The crystal's relaxation began in space group Pna2_1 with 52 atoms in the primitive cell, and ended within 0.03 Å of the higher symmetry of space group Pbcn.", "Without spin–orbit coupling, a wide gap in r²SCAN of an oxide of Bi is typically within about 10% of the measured edge of absorption."]}, "run_times": {"this_property": ["The learned potential PET-OMat, first guess at the structure, which DFT may not use (52 atoms): 21 s on 4 vCPUs (AMD EPYC).", "The learned potential PET-OMat, screening and relaxations of candidate slabs, 4 runs: from 5.6 min (at most 128 atoms, 1 face) to 25 min (at most 200 atoms, 9 faces) on 16 vCPUs, summing to 48 min.", "r²SCAN relaxation in a fixed cell, 8 runs (cell with vacuum): from 86 s (104 atoms, 3 k-points, 12 steps) to 8.4 min (156 atoms, 3 k-points, 13 steps) on 16 vCPUs, summing to 25 min.", "r²SCAN single point, 11 runs: from 17 s (52 atoms, 9 k-points, cell with vacuum) to 94 s (156 atoms, 4 k-points, cell with vacuum) on 16 vCPUs (AMD EPYC), summing to 11 min.", "r²SCAN single point, 2 runs (52 atoms, 20 k-points): 48 to 49 s each on 4 vCPUs (AMD EPYC).", "r²SCAN single point with band energies, 4 runs: from 17 s (52 atoms, 18 k-points, bands at 1 k-point) to 4.4 min (104 atoms, 16 k-points, bands at 38 k-points, cell with vacuum) on 16 vCPUs (AMD EPYC), summing to 13 min.", "HSE06 single point with band energies (52 atoms, 18 k-points, bands at 4 k-points): 2.1 min on 32 vCPUs (AMD EPYC).", "HSE06 single point, 2 runs (cell with vacuum): 94 s (52 atoms, 9 k-points) and 5.0 min (104 atoms, 3 k-points) on 16 vCPUs (AMD EPYC).", "Together these used 29 vCPU-hours.", "These runs were for 5 cuts of its faces together."]}}